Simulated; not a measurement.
{"formula": "ScHfAg", "space_group": "C2/m", "property": "optical response and colour of a metal", "method": {"name": "r²SCAN", "program": "dft", "known_error": "In our tests on 21 metals, its reflectance near 633 nm missed the measured one by 4 percentage points in the median, but by 19 to 28 in copper, TiN and AuAl₂, and in an earlier test by 38 in VN."}, "notes": ["The spectrum is that of independent particles, without local fields or spin–orbit coupling. The free electrons' damping isn't calculated, but taken as 0.1 eV. The transitions between bands are smeared by 0.1 eV, and their lifetimes, which would smooth peaks and dips, are left out.", "A reflectance is a flat surface's at normal incidence, and the colour is that of its mirror reflection in daylight. They and ε are means over polarisations. The film is free-standing and has that mean ε, and the sunlight is AM1.5G. The sphere is far smaller than the wavelength, and a value for a range is a mean over photon energy.", "r²SCAN puts the filled d bands of Ag too high, so any transitions from them begin too low, in a true metal by some tenths of an eV.", "The lowest plasmon is taken as the first energy at which ε₁ rises through zero with an ε₂ under 2, or under 5 if that zero is sharp. The strongest peak of energy loss can lie far higher. Over 8 eV ε₁ often grazes zero, so the plasmon can be many eV wide, and another zero could have counted. Its energy hasn't been tested against measurement."], "values": {"unscreened_plasma_energy_of_free_electrons_eV": 2.56, "least_unscreened_plasma_energy_over_polarisations_eV": 2.2, "polarisation_of_plasmon_and_onset": "in the direction in which the crystal conducts best", "lowest_plasmon_eV": 12.83, "interband_onset_eV": null, "reflectance_percent": {"450 nm": 54, "550 nm": 54, "633 nm": 60, "650 nm": 61}, "permittivity_at_633_nm": {"ε1": -5.5, "ε2": 22}, "interband_ε2": {"0.5 eV": 54, "0.75 eV": 43, "1 eV": 39, "1.25 eV": 30, "1.5 eV": 33, "2 eV": 21, "3 eV": 13, "5 eV": 5.1}, "plasmonic_quality_−ε1/ε2_at_633_nm": 0.25, "colour_CIELAB": {"L*": 79, "a*": 4, "b*": 2, "C*": 4}, "sunlight_absorbed_by_an_opaque_piece_percent": 41, "daylight_through_a_10_nm_film_percent": 25, "width_of_hyperbolic_range_eV": 0.0, "absorption_of_a_small_sphere_in_water_um2_per_um3": {"400 to 700 nm": 16, "700 to 1350 nm": 4.3}, "mean_interband_ε2_from_800_to_2500_nm": 38}, "structure": {"cell": {"a": 10.159, "b": 3.183, "c": 8.451, "beta": 114.08}, "sites": [["Sc", "4i", 0.0022, 0, 0.2158], ["Hf", "4i", 0.3451, 0, 0.4371], ["Ag", "4i", 0.3145, 0, 0.9025]], "relaxed_in": "r²SCAN", "starting_structure": "a calculated one from the Alexandria database"}, "ground_state": {"method": "r²SCAN", "program": "dft", "energy_above_hull_meV_per_atom": 74, "magnetic_order": "none"}, "notes_on_the_results": {"notes": ["The free electrons' plasma energy is 2.56 eV (2.8 along b, 2.7 at 22° from c and 2.2 at 46° from a). The plasmon is given for light polarised in the direction in which the crystal conducts best. That polarisation's ε₁ first rises through zero at 0.58 eV, but with an ε₂ of 48 that is too damped to count as a plasmon. The lowest zero that is sharp, or has little loss, is the plasmon at 12.83 eV.", "Up to 8 eV, the mean ε₂ of the transitions between bands has a local peak of 6.2 at 6.2 eV. For light polarised in the direction in which the crystal conducts best, the ε₂ of the transitions between bands is already over 1 at 0.3 eV, the lowest energy that is looked at, so no onset is given. A clear window, in which it stays under 1 just above the plasmon, is looked for only where the plasmon lies under 5 eV.", "At 633 nm, depending on the polarisation, the reflectance runs from 57 to 63%, a contrast of 6 points.", "The absorption of a small sphere of it in water has no strong, clear peak between 0.5 and 5 eV, but rises to 85 μm² per μm³ by 5 eV. The sphere's plasmon needs ε₁ near −3.5 and a small ε₂.", "From 5.72 eV to 6.33 eV, ε₁ is negative for one polarisation and positive for another, and that is the widest of several such stretches. But to count as hyperbolic it has to be larger in size than ε₂ in both, and no such range is 0.05 eV wide. Within that stretch it comes nearest at 6.15 eV, where ε is −0.75 + 5.8i at 38° from a and 0.85 + 6.5i at 14° from c."]}, "run_times": {"this_property": ["r²SCAN single point with independent-particle optics (6 atoms, 540 k-points, 114 bands, k·p interpolation between the k-points): 2.0 min on 4 vCPUs (Intel Xeon)."]}}